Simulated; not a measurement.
{"formula": "Cu2ZnGeS4", "space_group": "I-42m", "property": "point defect", "of": {"defect": "Tb on Cu's site"}, "method": {"name": "HSE06 supercell at one k-point, with the atoms held where r²SCAN left them after a search in PBEsol, and corrected for its size, with the 4f electrons of Tb held in the core, as many as Tb³⁺ has", "program": "VASP 6.6.1, with our DFT code for the band gap and the permittivities, our DFT code for the step to the valence-band top, and pydefect 0.10.1 for the correction", "known_error": "This sort of defect wasn't checked systematically, but donors' levels deeper than 0.1 eV were 0.3 eV from measured ones on average, and anion vacancies' 0.5 eV; any level at which the 4f shell of Tb gains or loses an electron is missing, and so is any charge that needs one. Any check of this hybrid's levels against measurement, here or in the notes, used r²SCAN's step from the supercell's highest filled level to the valence-band top. None was repeated with the hybrid's own step, which is used here. That step is calculated in our DFT code, and is taken to be the same in VASP."}, "notes": ["Charges from +2 to 0 were calculated, in a supercell of 48 atoms whose images lie 9.9 Å apart. There, at one mean-value k-point, away from Γ, VASP relaxed ten defect structures with PBEsol, and then, with r²SCAN, the best at each charge that the defect held. A relaxation stops, often at its first step in the second functional, once it is predicted to gain under 4 meV more in the first or 8 meV in the second, and that gain is counted. One that runs out of steps may have up to 50 meV left. The size correction (after Kumagai and Oba) uses a static permittivity of 10.0 to 10.7 by axis.", "Only the nearest neighbours are listed, so longer bonds may be left out.", "The remaining notes are on the crystal's structure and ground state.", "r²SCAN puts Cu's and Ag's filled d levels too high, so such a compound's gap is typically 0.6 to 1.1 eV too narrow, and can close."], "caution": "Some of these results are doubtful; see the notes after them.", "structure": {"cell": {"a": 5.28, "c": 10.626}, "sites": [["Cu", "4d", 0, 0.5, 0.25], ["Zn", "2a", 0, 0, 0], ["Ge", "2b", 0, 0, 0.5], ["S", "8i", 0.2422, 0.2422, 0.373]], "relaxed_in": "r²SCAN", "starting_structure": "a calculated one from the Materials Project"}, "values": {"host_band_gap_eV": 1.64, "stable_charges": [2, 0], "further_charges_may_be_stable": true, "transition_levels": [{"charges": "+2/0", "above_valence_band_eV": 0.94, "below_conduction_band_eV": 0.7}]}, "ground_state": {"method": "r²SCAN", "program": "our DFT code", "energy_above_hull_meV_per_atom": 0, "magnetic_order": "none"}, "notes_on_the_results": {"notes": ["VASP then ran HSE06 on three of the defect's structures and on the perfect cell, with the atoms held. Those are the states that were stable in r²SCAN or might become so, and the hybrid hasn't tested any other charge. The valence-band top is the perfect cell's highest level, moved by HSE06's own step from its k-point to the true top, and the gap of 1.6 eV is HSE06's by our DFT code. The step from the perfect cell's highest filled level to the valence-band top is 0.36 eV, by two HSE06 runs in our DFT code on r²SCAN's structures: the perfect supercell at its one k-point, and the crystal's own cell on a k-mesh. Having only one k-point shifts that level, usually downwards through the exact exchange, and counting the step from it cancels that error.", "As the Fermi level rises through the gap, the defect's charge goes from +2 to 0. (+2/0) lies 0.94 eV above the valence-band top and 0.70 eV below the conduction-band bottom. It takes more than one electron at once (negative U), and there the charge +1 lies 0.32 eV higher. No negative state was found to be stable in the gap.", "Counting from the valence-band top, the study from r²SCAN's energies, in the same gap, has (+2/0) at 0.98 eV.", "At a charge of +2, it has 4 S at 2.56 to 2.59 Å, where Cu had 4 S at 2.28 Å. At a charge of 0, it has 5 S at 2.57 to 2.75 Å and 1 Cu at 3.04 Å, where Cu had 4 S at 2.28 Å, and lies 0.7 Å off the site, and one S atom has moved 1.0 Å towards the defect's site.", "The 4f electrons of Tb are held in the core, so any band edge, level or trapping that they would bring is left out. No run was made at a negative charge, since the search stops where PBEsol shows no level of the defect's own for more electrons, so such a state isn't ruled out.", "Another form of this crystal is 5 meV per atom lower, so this one may be unstable to a distortion that this supercell can't hold."]}, "run_times": {"this_property": ["Our DFT code, r²SCAN single point (8 atoms, 75 k-points): 4 s on 4 vCPUs (AMD EPYC).", "Our DFT code, HSE06 single point with band energies (8 atoms, 5×5×5 k-mesh, bands at 1 k-point): 28 s on 16 vCPUs (AMD EPYC).", "Our DFT code, r²SCAN single point with band energies (8 atoms, 147 k-points, bands at 4 k-points): 6 s on 4 vCPUs (AMD EPYC).", "Our DFT code, r²SCAN DFPT Γ-point phonons, permittivity and Born charges with their ground state (8 atoms, 245 k-points, 2,400-point non-uniform k-mesh for the field's response in a reduced basis): 9.8 min on 16 vCPUs (AMD EPYC).", "pydefect, finite-size charge corrections, 15 runs: 2 to 3 s each on 4 vCPUs (AMD EPYC), summing to 43 s.", "Our DFT code, HSE06 single point of the perfect supercell for the step to the valence-band top (48 atoms, 1 k-point): 35 s on 16 vCPUs (Intel Xeon).", "Our DFT code, HSE06 single point with band edges for the step to the valence-band top (8 atoms, 180 k-points): 59 s on 16 vCPUs (Intel Xeon).", "Its runs, timed or not, include those on the perfect crystal, and the semilocal search for the defect's structures."]}}